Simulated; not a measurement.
{"formula": "ZrPt2Ag", "space_group": "P4/mmm", "property": "plasma frequency and Fermi velocity", "method": {"name": "r²SCAN", "program": "The DFT code and BoltzTraP2 26.3.1", "known_error": "In our tests on 28 metals, its plasma frequencies missed the measured ones by 13% in the median and were mostly too high, most of all in the magnets Fe and FeSn, at 1.7 and 2.6 times the measured."}, "notes": ["BoltzTraP2 interpolated the bands from 288 irreducible k-points. The sums over the Fermi surface are at 300 K, without spin–orbit coupling. The plasma frequency is Drude's, unscreened. All electrons are taken to have one mean free path λ, which isn't calculated. Correlations that make electrons heavier are left out."], "structure": {"cell": {"a": 3.466, "c": 5.733}, "sites": [["Zr", "1a", 0, 0, 0], ["Pt", "2h", 0.5, 0.5, 0.2511], ["Ag", "1b", 0, 0, 0.5]], "relaxed_in": "r²SCAN", "starting_structure": "a calculated one from the Alexandria database"}, "values": {"plasma_frequency_eV": 4.79, "rms_fermi_velocity_1e5_m_per_s": 7.45, "resistivity_times_mean_free_path_1e-16_ohm_m2": 16.5, "lowest_plasma_frequency_eV": 4.01, "highest_plasma_frequency_eV": 5.14, "resistivity_times_mean_free_path_along_best_axis_1e-16_ohm_m2": 14.0, "resistivity_times_mean_free_path_along_worst_axis_1e-16_ohm_m2": 26.3}, "ground_state": {"method": "r²SCAN", "program": "dft", "energy_above_hull_meV_per_atom": 75, "magnetic_order": "none"}, "notes_on_the_results": {"notes": ["The plasma frequency is 5.14 eV in the ab plane and 4.01 along c, with a root mean square of 4.79. On their own k-mesh, these sums have 0.27 states per eV and atom at the Fermi level.", "The resistivity times λ is 14.0 × 10⁻¹⁶ Ω m² in the ab plane and 26.3 along c, with a harmonic mean of 16.5."]}, "run_times": {"this_property": ["r²SCAN single point with band energies, 3 runs (4 atoms, 640 k-points): from 9 s (bands at 115 k-points) to 20 s (bands at 320 k-points) on 4 vCPUs (Intel Xeon), summing to 41 s.", "BoltzTraP2, band interpolation and Boltzmann transport, 2 runs (4 atoms, 3 bands): 5 s (115 irreducible k-points) and 6 s (288 irreducible k-points) on 4 vCPUs (AMD EPYC).", "Together these used 3.5 vCPU-minutes."]}}